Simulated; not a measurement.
{"formula": "C10H10Cl5FeN2", "space_group": "Ama2", "property": "orbital make-up of the electronic states", "method": {"name": "r²SCAN+rVV10, with Löwdin's projections of the states", "program": "our DFT code", "known_error": "In our tests on 61 crystals, our DFT code and VASP agreed within 0.05 eV on a centre and 1 point on a share nine times in ten, but another choice of orbitals often changes a share by 10 to 60% of itself, and typically moves a centre by 0.1 eV, or by 0.3 for an early metal's d and 0.7 for a metal's p."}, "notes": ["Our DFT code projects the states on free atoms' orbitals, made orthogonal by Löwdin's method, and our own script averages over energy, so counts and shares are approximate.", "A shell's centre is the mean energy of the middle 80% of its filled states, over all its element's atoms, and its marks are the means around their 10% and 90% points. Its count includes its share of the bonds, so a formally empty shell has one too.", "Energies are from the valence-band top, and states are counted down to −12 eV. A shell may have gaps between its marks, so its centre is a mean and needn't be a level. Weight in a distant band can pull a mark far out, and the centre too.", "The shares of the highest filled and the lowest empty state are means over any states that are degenerate with them. Those within 0.3 eV can differ, since a flatter band nearby can outweigh that state.", "The rest of the states lies in shells that aren't named, such as most elements' outer s, or in no orbital, as between the atoms. Most metals' empty p shells aren't projected on, so their neighbours' counts and shares take in part of that weight.", "The remaining notes are on the crystal's structure and ground state.", "Without a U, the gap in r²SCAN+rVV10 of a compound with moments on an open d shell can be several times too narrow.", "r²SCAN+rVV10 can choose the wrong magnetic order, or give one to a crystal that really has none."], "caution": "Some of these results are doubtful; see the notes after them.", "structure": {"cell": {"a": 16.69, "b": 11.272, "c": 7.288}, "sites": [["N", "4b", 0.25, 0.0817, 0], ["N", "4b", 0.25, 0.3676, 0.1558], ["H", "4b", 0.25, 0.0394, 0.1252], ["H", "4b", 0.25, 0.4098, 0.0305], ["H", "8c", 0.1199, 0.1885, 0.6998], ["H", "8c", 0.12, 0.2678, 0.4616], ["H", "8c", 0.1262, 0.0839, 0.9978], ["H", "8c", 0.1261, 0.3671, 0.1592], ["Fe", "4a", 0, 0, 0.3361], ["C", "4b", 0.25, 0.1977, 0.6701], ["C", "4b", 0.25, 0.2583, 0.4909], ["C", "8c", 0.178, 0.2868, 0.4028], ["C", "8c", 0.178, 0.1675, 0.7569], ["C", "8c", 0.1794, 0.109, 0.9225], ["C", "8c", 0.1794, 0.3417, 0.2342], ["Cl", "4a", 0, 0, 0.6449], ["Cl", "8c", 0.0079, 0.17, 0.1767], ["Cl", "8c", 0.1461, 0.4833, 0.8355]], "relaxed_in": "r²SCAN+rVV10", "starting_structure": "a measured one from the Crystallography Open Database"}, "values": {"filled_shells": {"N 2p": {"electrons_per_atom": 3.2, "centre_eV": -6.96, "lower_mark_eV": -10.5, "upper_mark_eV": -3.1}, "H 1s": {"electrons_per_atom": 0.6, "centre_eV": -6.46, "lower_mark_eV": -10.0, "upper_mark_eV": -3.9}, "Fe 3d": {"electrons_per_atom": 5.9, "centre_eV": -3.98, "lower_mark_eV": -4.8, "upper_mark_eV": -1.3}, "C 2p": {"electrons_per_atom": 2.6, "centre_eV": -5.27, "lower_mark_eV": -9.3, "upper_mark_eV": -1.8}, "Cl 3p": {"electrons_per_atom": 5.6, "centre_eV": -1.52, "lower_mark_eV": -3.3, "upper_mark_eV": -0.5}}, "shares_within_0.3_eV_of_the_valence_band_top_percent": {"Cl 3p": 79, "Fe 3d": 18, "C 2p": 1, "the rest": 2}, "shares_within_0.3_eV_of_the_conduction_band_bottom_percent": {"Fe 3d": 46, "C 2p": 35, "N 2p": 11, "Cl 3p": 6, "the rest": 2}, "shares_of_the_highest_filled_state_percent": {"Cl 3p": 81, "Fe 3d": 16, "C 2p": 1, "the rest": 2}, "shares_of_the_lowest_empty_state_percent": {"Fe 3d": 59, "C 2p": 24, "N 2p": 9, "Cl 3p": 6, "the rest": 2}}, "ground_state": {"method": "r²SCAN+rVV10", "program": "our DFT code", "energy_above_hull_meV_per_atom": 171, "magnetic_order": "antiferromagnetic"}, "notes_on_the_results": {"notes": ["What a shell has below the lowest energy that is counted, as in the 2s bands of N, O and F, is left out, so its count can be short. That limit may run through a band here, so the marks and centres of N 2p may depend on it."]}, "run_times": {"this_property": ["Our DFT code, r²SCAN+rVV10 single point with density of states (56 atoms, 48 k-points, 324-point k-mesh for the density of states, spin-polarised): 4.6 min on 16 vCPUs (AMD EPYC)."]}}